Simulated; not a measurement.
{"what": "The least recoil energy that knocks HfBr off a surface, as in sputtering and in the ion step of plasma atomic layer etching", "surface": "amorphous HfO₂ with 6.7 OH per nm², then modified (OH replaced by Br: 4 in the cell, or 3.3 per nm²)", "kick": "It's given to the group HfBr, led by its Hf, with ligands that it shared with its neighbours, along the outward normal. All its atoms get the same velocity, whereas a real collision usually hits one. Of a recoil of the Hf alone, only 69% would be the motion of the group as a whole, so its threshold could be quite different.", "series": "Other records change the material, its ending, the modifier, its coverage, the kicked atoms or the angle.", "method": "Born–Oppenheimer molecular dynamics in plane-wave PAW DFT, with r²SCAN in VASP, a cutoff of 400 eV and no dipole correction. It has Γ alone, Gaussian smearing of 0.08 eV, whose free energy it follows, and the PAW files Br, H, Hf_pv and O.", "search": "The kicked atoms are given one common velocity, and the rest start still, at 0 K. Velocity Verlet moves them on VASP's forces, with no thermostat and a time step that keeps each move under about 0.1 Å. As bonds stretch, the electrons are solved again from spin-polarised starts, and a lower state is taken. A trial near the threshold then goes back to about where that state became the lower. The energy that it still gains is added to the outward motion of the kicked atoms and their ligands. A trial ends once the leading atom has turned back, or has come clear, with whatever it carries, by 2.5 Å more than the covalent radii's sum and at least 4 Å, or by 0.8 Å less once it's over the whole slab and pulled by under 0.2 eV/Å. One that does neither in 1.6 ps or 700 steps, or that nears the slab's next image, counts as not leaving. One that is clear counts as leaving if it has energy to spare. That is its kinetic energy along the normal, less the binding that remains and the numerical drift of the total energy, of which a hot molecule, or one with atoms that weren't kicked, is charged only its rise's share. The binding comes from the slab and the fragment calculated apart, each neutral and as it stands. Kicks are tried until one that takes it off and one that doesn't lie within 6%. That assumes that a stronger kick never does less, which can fail where the atom runs into others or can take them with it. Where that seemed likely, a weaker kick was tried too.", "limits": "This is one site and one direction, and counts only the first flight. What leaves is taken to be neutral, and the electrons stay in their lowest state that was found. Their total spin is free to change, which a real flight may be too quick for, and would then cost more. There are no vibrations, which would spread the threshold, and no spin–orbit coupling, which would lower it for a heavy open-shell atom. It isn't the ion energy at which sputtering begins, since an ion passes on only part of its energy, and that has to be turned outwards.", "check_against_measurements": "Three thresholds in r²SCAN were checked against electron-beam damage. A threshold's largest part is the energy to free an atom, which was checked by 24 elements' cohesive energies, without zero-point or spin–orbit terms. In r²SCAN those are a mean of 0.36 eV (6%) off, and the differences between elements 0.51 eV (25%), of which 94% have the right sign. The three thresholds meet the marks that were set beforehand, and those differences miss theirs, of 20%. Neither check has a surface of this sort, so it's unchecked.", "slab": "Hf₂₈Br₄H₁₀O₅₉, over 119 Å². The slab was cut from a glass that the learned potential PET-MAD-S 1.6 quenched from the melt, and that r²SCAN+rVV10 relaxed to zero stress. Its lower part is held, and carries three split water molecules. That potential placed the water, and annealed the slab, and r²SCAN+rVV10 then chose among several forms. Of the surface before its modification: This is one patch of 1.2 nm² of one glass, whose sites differ from each other and from other patches'. The modified layer is the lowest, in r²SCAN+rVV10 in our DFT code, of those that learned potentials proposed after 5,157 trial structures. A plasma leaves a layer that is less ordered, and often thicker. Its lattice is r²SCAN+rVV10's, from our DFT code. Its free atoms were relaxed in r²SCAN in VASP, to a largest force of 0.03 eV/Å.", "threshold_in_r²SCAN": {"eV": 25.5, "between_eV": [24.79, 26.15], "found": "as the middle of those two kicks, to within 2.7%", "the_Hf_leaves_just_above_it_as": "HfBrO₂"}, "doubts": ["Some of these results are doubtful; see the notes after them."], "the_kicked_atoms": {"about": "In r²SCAN, before the kick. Bonds are judged by distance, up to 1.25 times the covalent radii's sum, but none is counted between a compound's cations, and only one for an H on a non-metal. Bader's charges scatter by about 0.1 e between like atoms.", "kicked_mass_Da": 258.4, "depth_of_the_Hf_under_the_highest_atom_Å": 4.36, "bonds_to_the_rest_Å": {"Hf–O": [1.95, 2.0, 2.05, 2.17, 2.45], "Br–Hf": [3.1]}, "bonds_within_the_group_Å": {"Hf–Br": [2.6]}, "Bader_charges_e": {"the_kicked_Hf": 2.52, "the_whole_group": 1.87, "mean_of_the_atoms_that_hold_it": {"Hf": 2.56, "O": -1.29}}, "the_slab's_gap_on_these_k_points_eV": 3.97}, "frozen_removal_energy": {"about": "The energy to take the kicked atoms far away with every atom frozen, theirs and the slab's, as single points on the r²SCAN structure. The slab and the free atoms are each neutral, and each the lowest that a few starting spins led to. The other methods start from r²SCAN's electronic states, and only rVV10 has long-range dispersion. Nothing relaxes, so it's more than a desorption energy.", "eV": {"r²SCAN": 19.56, "r²SCAN+rVV10": 20.03, "PBEsol": 19.45, "RPBE": 17.19, "HSE06": 19.46}, "the_methods": "agree that it costs energy", "spread_eV": 2.84, "spread_%_of_r²SCAN's": 14.5, "moments_in_r²SCAN_μB": {"free HfBr": 1, "the slab that is left": 3.0}}, "trials_in_r²SCAN": [{"kick_eV": 21.07, "outcome": "HfBr₂O(OH) comes clear, but would fall back", "after_fs": 426, "steps_calculated": 532, "highest_rise_of_the_group's_centre_Å": 5.87, "binding_that_remains_eV": 2.16, "spare_eV": -1.73, "gained_by_changes_of_spin_state_eV": 0.03, "drift_of_the_total_energy_%_of_the_kick": 7.3}, {"kick_eV": 24.79, "outcome": "HfBr₂O(OH) comes clear, but would fall back", "after_fs": 358, "steps_calculated": 399, "highest_rise_of_the_group's_centre_Å": 6.75, "binding_that_remains_eV": 2.04, "spare_eV": -0.38, "drift_of_the_total_energy_%_of_the_kick": 4.4}, {"kick_eV": 26.15, "outcome": "HfBrO₂ leaves", "after_fs": 312, "steps_calculated": 222, "highest_rise_of_the_group's_centre_Å": 7.09, "kinetic_energy_along_the_normal_eV": 2.89, "binding_that_remains_eV": 0.74, "spare_eV": 1.89, "gained_by_changes_of_spin_state_eV": 0.01, "drift_of_the_total_energy_%_of_the_kick": 2.9}, {"kick_eV": 27.68, "outcome": "HfBrO₂ leaves", "after_fs": 277, "steps_calculated": 194, "highest_rise_of_the_group's_centre_Å": 7.14, "kinetic_energy_along_the_normal_eV": 4.73, "binding_that_remains_eV": 1.17, "spare_eV": 3.3, "gained_by_changes_of_spin_state_eV": 0.01, "drift_of_the_total_energy_%_of_the_kick": 2.3}], "the_slowest_flight_that_left": {"about": "In r²SCAN, after the kick of 26.15 eV. The rise, the kinetic energy and the pull are along the normal, for the centre of mass of the kicked atoms with any ligands that hung on them, less any that have broken away. Their moment is that within the PAW spheres, which hold only part of it.", "columns": ["fs", "rise_Å", "kinetic_energy_eV", "the_cell's_potential_energy_eV", "pull_back_eV_per_Å", "moment_μB"], "rows": [[11.8, 0.51, 23.81, 2.13, 7.63, 0.0], [25.3, 1.05, 18.94, 5.92, 9.81, 0.0], [38.8, 1.53, 14.39, 8.57, 8.83, 0.0], [55.3, 2.03, 11.54, 9.53, 0.42, 0.0], [71.8, 2.52, 11.67, 10.07, 2.5, 0.0], [89.8, 3.03, 9.66, 12.45, 4.02, 0.0], [109.3, 3.53, 8.51, 12.65, 1.61, 0.0], [128.8, 4.01, 7.19, 13.84, 4.68, 0.0], [152.47, 4.52, 5.59, 15.71, 2.19, 0.0], [177.81, 5.0, 4.42, 16.62, -0.3, 0.0], [204.44, 5.51, 4.69, 17.31, 3.26, 0.0], [234.12, 6.01, 3.3, 18.08, 2.94, 0.05], [268.46, 6.51, 2.43, 19.39, -1.53, 0.04], [306.15, 7.01, 2.24, 19.32, 0.31, 0.02]], "hardest_pull_eV_per_Å": 9.84, "at_a_rise_of_Å": 1.11, "as_HfBrO₂_comes_clear": {"angle_from_the_normal_deg": 20, "kinetic_energy_of_its_sideways_motion_eV": 0.37, "kinetic_energy_of_its_rotation_and_vibration_eV": 1.28, "kinetic_energy_of_the_slab_eV": 3.24, "largest_move_of_an_atom_of_the_slab_Å": 1.77}}, "tests_of_the_method": {"The frozen removal energy in r²SCAN on a shifted 2×2 mesh": {"eV": 19.56, "difference_eV": 0.0, "difference_%": 0.0}}, "structure": {"about": "In Å, with atoms counted from 0.", "cell": [[11.045, 0.0, 0.0], [-0.301, 10.819, 0.0], [0.0, 0.0, 27.5]], "symbols": ["O", "O", "O", "Hf", "Hf", "O", "O", "O", "Hf", "O", "Hf", "Hf", "O", "O", "O", "O", "O", "Hf", "O", "Hf", "Hf", "O", "O", "O", "O", "O", "O", "Hf", "O", "O", "Hf", "O", "Hf", "Hf", "O", "Hf", "O", "O", "O", "Hf", "O", "H", "H", "O", "H", "H", "O", "H", "H", "O", "Hf", "O", "O", "O", "O", "O", "Hf", "Hf", "O", "O", "Hf", "O", "O", "Hf", "O", "O", "O", "O", "Hf", "O", "Hf", "O", "Hf", "O", "O", "O", "O", "Hf", "O", "Hf", "O", "Hf", "Hf", "O", "O", "O", "Hf", "O", "O", "O", "Hf", "O", "O", "Br", "H", "Br", "H", "H", "Br", "Br", "H"], "positions": [[4.261, 1.958, 4.916], [9.528, 8.735, 4.066], [10.165, 4.413, 4.75], [1.026, 4.792, 4.981], [-0.088, 9.996, 4.558], [4.146, 7.474, 2.655], [6.901, 8.256, 4.61], [1.971, 3.436, 3.627], [3.057, 7.979, 4.209], [5.046, 4.194, 6.951], [2.333, 1.742, 4.914], [5.618, 2.347, 6.356], [9.872, 0.572, 5.287], [7.57, 2.533, 5.751], [1.544, 9.102, 3.87], [0.983, 5.385, 6.872], [2.018, 6.307, 4.3], [8.725, 8.243, 5.782], [9.403, 6.454, 6.39], [8.717, 4.309, 6.109], [5.617, 9.168, 6.042], [10.53, 9.066, 6.431], [4.279, 2.08, 8.061], [5.564, 0.263, 6.567], [1.72, 0.124, 5.932], [3.958, 7.954, 6.117], [6.887, 7.56, 6.973], [8.797, 1.012, 6.78], [7.66, 9.826, 6.836], [9.74, 2.813, 7.216], [-0.152, 6.857, 7.828], [7.726, 4.499, 7.956], [0.732, 10.249, 7.7], [0.517, 3.438, 7.92], [1.548, 3.061, 6.13], [6.206, 5.764, 7.69], [1.466, 8.172, 7.661], [6.846, 1.814, 8.203], [5.192, 9.052, 8.168], [3.387, 7.977, 8.179], [6.962, 5.309, 5.578], [6.879, 6.044, 4.958], [6.892, 8.544, 3.691], [1.034, 0.885, 3.479], [0.503, 1.544, 3.021], [2.618, 3.776, 3.006], [4.565, 9.685, 4.312], [4.377, 10.627, 4.22], [3.936, 6.808, 2.0], [4.172, 6.154, 8.341], [4.037, 3.972, 8.823], [9.363, 8.092, 8.77], [9.969, 0.175, 8.257], [10.3, 5.084, 8.641], [5.811, 4.351, 9.598], [2.815, 10.222, 8.567], [5.182, 0.34, 8.655], [7.335, 8.7, 8.737], [0.982, 1.47, 8.319], [3.822, 2.822, 10.606], [7.429, 3.179, 9.572], [-0.033, 3.14, 10.078], [0.393, 6.923, 9.957], [4.45, 5.192, 12.935], [6.744, 6.862, 9.403], [0.451, 9.846, 9.722], [4.452, 0.218, 10.607], [6.678, 10.441, 9.539], [10.777, 1.059, 9.985], [8.305, 4.693, 10.796], [10.313, 5.108, 10.622], [8.842, 1.749, 10.232], [2.309, 10.162, 10.62], [2.064, 4.06, 9.184], [6.503, 1.882, 11.002], [7.879, 8.633, 10.862], [2.973, 8.164, 10.222], [10.047, 8.543, 10.669], [6.078, 6.182, 12.515], [7.466, 6.542, 11.215], [5.626, 3.448, 12.944], [7.911, 0.233, 11.145], [4.755, 1.78, 11.948], [1.662, 1.163, 10.914], [9.566, 10.462, 11.271], [0.954, 5.056, 11.703], [1.855, 3.232, 11.143], [9.478, 6.791, 11.612], [3.489, 5.373, 11.191], [0.917, 8.597, 11.952], [2.054, 6.746, 11.338], [2.998, 6.833, 13.16], [3.133, 3.209, 12.923], [4.211, 5.198, 15.502], [2.698, 3.002, 13.767], [2.954, 10.695, 13.36], [2.885, 7.233, 14.03], [0.892, 8.918, 12.866], [10.904, 2.543, 13.063], [6.828, 0.083, 13.501], [6.588, 3.528, 12.91]], "held_atoms": [0, 1, 2, 3, 4, 5, 6, 7, 8, 9, 10, 11, 12, 13, 14, 15, 16, 17, 18, 19, 20, 21, 22, 23, 24, 25, 26, 27, 28, 29, 30, 31, 32, 33, 34, 35, 36, 37, 38, 39, 40, 41, 42, 43, 44, 45, 46, 47, 48], "kicked_atoms": [81, 99], "direction_of_the_kick": [0, 0, 1], "moves_of_over_0.2_Å_by_the_end_of_the_trial_at_26.15_eV": {"O 53": [0.0, -0.18, 0.1], "O 54": [0.03, -0.26, -0.05], "O 59": [0.11, -0.17, 0.33], "O 61": [0.19, -0.17, 0.49], "O 62": [0.25, -0.12, -0.01], "Hf 63": [0.29, -0.45, -0.05], "O 66": [0.22, 0.05, 0.18], "Hf 70": [-0.02, -0.25, 0.09], "Hf 72": [0.26, -0.18, 0.05], "O 74": [0.19, 0.41, 7.12], "O 75": [0.35, -0.17, -0.13], "Hf 77": [0.2, -0.22, -0.12], "O 78": [0.24, -0.39, -0.16], "Hf 79": [0.21, -0.07, -0.01], "O 80": [0.04, -0.6, 0.05], "Hf 81": [0.3, 0.91, 7.06], "Hf 82": [-0.65, -0.33, 0.43], "O 83": [0.34, -0.11, 0.38], "O 84": [-1.4, 0.15, 5.8], "O 85": [0.01, -0.01, 0.25], "Hf 86": [0.14, 0.09, 0.13], "O 87": [0.24, -0.17, -0.01], "O 88": [0.03, -0.32, 0.22], "Hf 90": [0.09, -0.15, 0.11], "O 91": [0.42, -0.2, -0.02], "O 92": [-0.28, -0.32, 0.39], "Br 93": [0.21, -0.42, -0.07], "H 94": [-0.36, -0.19, 0.36], "Br 95": [-0.07, -0.46, 0.16], "H 96": [0.59, -0.16, -0.03], "Br 98": [-1.26, -1.01, 0.73], "Br 99": [2.55, 0.98, 7.14], "H 100": [-0.02, -0.89, 0.58]}}, "notes_on_the_results": {"doubts": ["At 24.79 eV, HfBr₂O(OH) came clear with no moment, though it has an odd number of electrons when neutral. So it's probably an ion there, and the binding that remains, 2.04 eV (8% of the kick), includes the cost of making it neutral. As an ion, it may leave after a weaker kick."]}, "run_times": ["r²SCAN relaxation in VASP (101 atoms): 466 s on 32 vCPUs (AMD EPYC).", "single point in VASP (r²SCAN), 8 runs (95 to 101 atoms): 331 to 914 s each on 32 vCPUs (AMD EPYC, Intel Xeon).", "single points of a free atom or molecule in VASP, in several spin states (r²SCAN), 5 runs (2 to 6 atoms): 303 to 663 s each on 16 vCPUs (AMD EPYC, Intel Xeon).", "a leg of a r²SCAN trajectory in VASP, 19 runs (101 atoms): 1,566 to 4,931 s each on 32 vCPUs (AMD EPYC, Intel Xeon).", "single points in VASP (r²SCAN, r²SCAN+rVV10, PBEsol, RPBE), 2 runs (99 to 101 atoms): 166 to 704 s each on 32 vCPUs (AMD EPYC).", "single points of a free atom or molecule in VASP, in several spin states (r²SCAN, r²SCAN+rVV10, PBEsol, RPBE) (2 atoms): 216 s on 16 vCPUs (Intel Xeon).", "r²SCAN single point in VASP, with Bader's charges by critic2 (101 atoms): 121 s on 32 vCPUs (AMD EPYC).", "single points in VASP (r²SCAN, HSE06), 2 runs (99 to 101 atoms): 905 to 1,919 s each on 32 vCPUs (AMD EPYC, Intel Xeon).", "single points of a free atom or molecule in VASP, in several spin states (r²SCAN, HSE06) (2 atoms): 221 s on 16 vCPUs (Intel Xeon)."]}